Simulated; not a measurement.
{"formula": "K2Ni2NpS4", "space_group": "C2/m", "property": "altermagnetism and spin splitting", "method": {"name": "r²SCAN", "program": "dft", "known_error": "Its classing of a given order agreed with a second analysis for all 137 antiferromagnets in our tests, so it is as sure as the calculated order and structure."}, "notes": ["These values belong to the calculated collinear order, which may well not be the real one, and another order would have others.", "The values leave out spin–orbit coupling.", "The remaining notes are on the crystal's structure and ground state.", "A partly filled 5f shell has several states in r²SCAN, and a calculation can end in one that is up to 0.1 eV per atom above the lowest, with another gap and another ranking of the magnetic orders.", "The moments on neptunium are the spins alone, without the orbital moment, which opposes the spin and is usually as large or larger. The real moments on neptunium, and their order, may be quite different, or they may vanish.", "r²SCAN puts the filled 5f levels of neptunium too high and the empty ones too low, so the real gap may be much wider than r²SCAN's.", "r²SCAN can choose the wrong magnetic order, or give one to a crystal that really has none."], "caution": "The crystal's structure or ground state is in some doubt; see the notes after the results.", "structure": {"cell": {"a": 14.223, "b": 3.865, "c": 7.612, "beta": 110.11}, "sites": [["K", "4i", 0.1333, 0, 0.5572], ["Ni", "4i", 0.3109, 0, 0.0081], ["Np", "2a", 0, 0, 0], ["S", "4i", 0.2011, 0, 0.1712], ["S", "4i", 0.4729, 0, 0.2299]], "relaxed_in": "r²SCAN", "starting_structure": "a calculated one from the Alexandria database"}, "values": {"is_altermagnet": false, "largest_spin_moment_within_a_sphere_μB": 3.05}, "ground_state": {"method": "r²SCAN", "program": "dft", "energy_above_hull_meV_per_atom": 22, "magnetic_order": "antiferromagnetic"}, "notes_on_the_results": {"notes": ["In the calculated order, spins are opposed in half of the Ni–Ni pairs at 2.57 Å and in half of the Ni–Np pairs at 3.33 Å. The real crystal's pattern can be another.", "It isn't an altermagnet, since a translation takes one spin's atoms to the other's, which makes the two spins' bands the same at every k-point. None of the orders that were searched is one.", "The remaining notes are on the crystal's structure and ground state.", "In its magnetic order, a distortion strains the crystal by up to 0.5% and shifts atoms by up to 0.10 Å, which is averaged out in the structure that is given."]}}